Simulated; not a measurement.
{"material": "amorphous Sb₂₇Se₇₃", "family": "selector and phase-change alloys", "design": {"base": "Se", "second": "Sb", "second_percent": 27, "third": null, "third_percent": 0, "fourth": null, "fourth_percent": 0}, "nominal_atomic_percent": {"Sb": 27.0, "Se": 73.0}, "method": "One cell of this glass, which learned potentials quenched from the melt and DFT then relaxed. One cell's values scatter about the glass's. The melts were cooled under a load, which was chosen to bring six trial glasses near their measured densities. So fast a quench leaves more disorder than a real glass has, and the composition may really crystallise or unmix. VASP then calculated the cells in r²SCAN+rVV10 at one k-point, without spin. A cell counts as relaxed if no force is over 0.15 eV/Å. A learned potential proposes how the ions follow a strain or a field, and directions in which it slides are pinned. That can leave one cell's modulus a fifth too high. The moduli are Voigt's averages, an upper bound. Neighbours are counted within 0.4 Å of the sum of their covalent radii but not across four-membered rings, and their means are over the atoms. The mean bond length averages each kind of bond's median. The formation energy is from the elements' crystals and molecules, whose runs had their own cutoff and k-meshes, with no correction. The electrons' responses are plain r²SCAN's. The spectrum is of independent electrons on a finer mesh, with the empty bands raised by HSE06's shift. Tauc's line is fitted where α is 100,000 to 400,000 per cm. The index is at 1550 nm, from that spectrum alone. The index leaves out the defects' absorption, below the Tauc gap or under 0.25 eV in r²SCAN. A nearly gapless cell's index can be a fifth from the others'.", "check_against_measurements": {"summary": "Against measurements on chalcogenide films and glasses, this method's mean error, and its root-mean-square error in a change, were: density 3% low and 4% (32 cases, and 1 with no value); Young's modulus 14% low and 20% (32 cases); index 7% high and 11% (18 cases); dielectric constant κ 4% high and 24% (8 cases, and 2 with no value); Tauc gap 22% low and 29% (27 cases). Over amorphous materials of all sorts, they were 1% high and 2% for 50 bond lengths, and 1% high and 13% for 53 coordination numbers. Between like materials the Tauc gap did no better than predicting no change. There were too few cases to judge dielectric constant κ. No formation energy or thermal conductivity was compared.", "properties": {"density": {"bar": "met", "least_change_taken_as_resolved": "10%"}, "Young's modulus": {"bar": "missed, with an error in a change of 20%, against a bar of 13% and 44% for predicting no change", "least_change_taken_as_resolved": "22%"}, "refractive index": {"bar": "missed, with an error in a change of 11%, against a bar of 3.5% and 22% for predicting no change", "least_change_taken_as_resolved": "13%"}, "mean bond length": {"bar": "missed, with an error in a change of 2.7% among films, against a bar of 2% and 22% for predicting no change", "least_change_taken_as_resolved": "4%"}, "mean coordination number": {"bar": "missed, with an error in a change of 13% (15% among films), against a bar of 10% and 69% for predicting no change", "least_change_taken_as_resolved": "17%"}}, "failed": {"Tauc gap, between like materials": "an error in a change of 29%, against a bar of 9% and 24% for predicting no change"}}, "atoms_in_the_cell": {"Sb": 28, "Se": 75}, "density_g_per_cm3": 4.977, "youngs_modulus_gpa": 17.265, "mean_bond_length_angstrom": 2.602, "formation_energy_ev_per_atom": -0.086, "bulk_modulus_gpa": 15.256, "shear_modulus_gpa": 6.583, "failures": ["It gave no response to a field. Its gap in r²SCAN is under 0.25 eV, which is too narrow for a finite field."], "structure_from_the_learned_potential": {"cubic_cell_side_angstrom": 14.383, "positions_angstrom": {"Sb": [[7.202, 10.46, 9.871], [11.598, 6.477, 10.659], [11.955, 13.857, 5.761], [2.446, 2.099, 0.789], [1.945, 4.818, 6.043], [8.879, 6.006, 7.387], [8.558, 2.289, 0.618], [10.879, 3.652, 3.471], [12.827, 10.404, 1.596], [13.929, 12.696, 9.102], [5.921, 2.781, 8.372], [8.726, 3.8, 10.93], [5.575, 0.062, 1.381], [3.997, 2.486, 4.174], [11.752, 8.841, 8.107], [2.034, 8.794, 4.403], [2.958, 12.731, 10.932], [11.859, 4.517, 14.344], [1.784, 1.089, 7.439], [0.223, 9.504, 11.611], [6.136, 1.153, 11.818], [3.92, 8.597, 11.057], [4.323, 9.787, 7.418], [9.832, 1.952, 7.342], [3.68, 11.628, 3.064], [7.659, 1.102, 4.342], [0.584, 8.124, 7.934], [2.079, 5.565, 13.387]], "Se": [[12.719, 13.965, 3.254], [5.766, 12.037, 7.732], [5.058, 11.836, 0.628], [8.672, 7.924, 0.743], [10.507, 2.142, 12.344], [13.076, 3.494, 2.091], [6.173, 8.33, 8.823], [1.936, 10.836, 9.483], [4.495, 4.501, 5.778], [4.204, 2.104, 10.357], [12.095, 10.166, 10.285], [1.934, 3.647, 8.673], [9.052, 13.065, 11.463], [13.435, 13.555, 12.642], [7.802, 14.168, 0.105], [1.869, 10.072, 2.053], [6.579, 12.785, 3.71], [6.855, 3.429, 12.867], [12.58, 5.642, 5.595], [7.376, 9.359, 13.741], [1.07, 3.105, 13.279], [4.035, 0.669, 13.605], [0.706, 7.147, 10.319], [13.579, 5.896, 7.7], [7.194, 7.807, 5.051], [14.216, 2.684, 8.067], [9.764, 5.024, 1.443], [6.469, 2.806, 2.096], [9.135, 10.794, 5.58], [11.637, 14.272, 9.04], [8.993, 14.099, 6.213], [10.391, 11.239, 2.098], [12.113, 2.055, 5.853], [9.707, 5.917, 12.33], [12.315, 2.519, 10.914], [8.218, 3.391, 5.823], [9.949, 12.663, 9.341], [11.295, 10.877, 6.424], [6.973, 11.236, 1.958], [10.66, 6.97, 5.521], [14.02, 12.012, 3.257], [5.294, 10.803, 11.615], [1.06, 0.155, 10.201], [5.398, 6.973, 12.449], [5.364, 9.317, 4.992], [2.364, 9.034, 13.157], [13.205, 6.795, 0.336], [6.629, 6.875, 1.391], [0.569, 11.841, 13.155], [3.175, 6.532, 2.443], [1.105, 14.264, 1.166], [13.355, 4.617, 11.302], [7.821, 1.359, 9.532], [10.211, 11.717, 13.0], [12.485, 8.181, 12.932], [5.062, 0.619, 5.546], [8.691, 9.201, 11.809], [9.316, 9.68, 3.492], [3.942, 5.05, 0.791], [2.548, 11.046, 5.625], [1.46, 2.249, 4.987], [10.011, 1.29, 2.756], [0.185, 13.317, 6.599], [4.617, 13.701, 9.01], [13.927, 9.128, 5.104], [6.912, 6.017, 3.524], [10.616, 4.598, 8.73], [2.455, 14.0, 3.089], [2.853, 7.247, 7.101], [3.955, 5.278, 11.581], [13.027, 8.251, 3.083], [11.59, 13.302, 14.109], [6.69, 5.038, 9.394], [9.342, 8.277, 8.761], [1.312, 5.542, 3.404]]}}, "structure_relaxed_by_dft": {"cubic_cell_side_angstrom": 14.602, "positions_angstrom": {"Sb": [[7.233, 10.441, 10.139], [11.654, 6.501, 11.005], [12.035, 14.158, 5.573], [2.834, 1.831, 0.3], [2.195, 4.979, 6.195], [8.969, 6.06, 7.718], [8.667, 2.54, 0.621], [11.052, 3.761, 3.769], [13.153, 10.613, 1.536], [14.108, 12.78, 8.82], [5.934, 2.919, 8.489], [8.816, 3.727, 11.029], [5.8, 0.081, 1.26], [4.005, 2.521, 4.208], [11.898, 8.907, 8.372], [2.113, 9.172, 4.364], [2.936, 12.549, 11.062], [11.849, 4.697, 0.287], [2.017, 0.984, 7.729], [0.113, 9.537, 11.6], [6.157, 0.954, 11.805], [3.885, 8.5, 11.352], [4.446, 9.912, 7.569], [10.079, 2.027, 7.429], [3.843, 11.969, 3.127], [7.823, 1.38, 4.316], [0.469, 8.144, 7.886], [1.919, 5.418, 13.672]], "Se": [[12.543, 14.152, 3.029], [5.884, 12.126, 7.918], [5.432, 12.091, 0.643], [8.648, 7.883, 0.713], [10.579, 1.979, 12.293], [13.232, 3.718, 2.308], [6.127, 8.365, 9.031], [1.82, 10.61, 9.66], [4.656, 4.683, 5.601], [4.283, 2.142, 10.428], [12.34, 10.352, 10.55], [2.062, 4.258, 8.818], [9.204, 13.225, 11.482], [13.587, 13.59, 12.708], [8.078, 14.599, 0.076], [2.051, 10.454, 2.029], [6.691, 13.328, 3.668], [6.926, 3.23, 12.926], [12.674, 6.026, 5.379], [7.399, 9.463, 14.024], [1.232, 2.892, 13.227], [4.122, 0.077, 13.408], [0.436, 7.223, 10.336], [13.93, 5.773, 7.353], [7.463, 8.109, 5.291], [0.296, 2.803, 8.574], [9.92, 5.374, 1.89], [6.609, 2.926, 2.2], [9.664, 11.021, 5.557], [11.947, 14.417, 9.135], [9.343, 14.429, 6.131], [10.619, 11.216, 1.893], [12.373, 2.122, 5.928], [9.584, 5.846, 12.481], [12.531, 2.513, 11.21], [8.498, 3.578, 5.993], [10.214, 12.817, 9.403], [11.673, 11.039, 6.795], [7.193, 11.52, 2.179], [10.759, 7.232, 5.939], [14.127, 12.41, 3.183], [5.213, 10.815, 11.824], [1.004, 14.366, 10.242], [5.32, 7.03, 12.936], [5.657, 9.613, 5.229], [2.117, 8.959, 13.286], [13.287, 6.936, 0.365], [6.59, 7.135, 1.699], [0.413, 11.791, 13.177], [2.855, 6.699, 2.57], [1.252, 14.567, 1.206], [13.401, 4.661, 11.752], [7.874, 1.431, 9.42], [10.293, 11.88, 13.089], [12.56, 8.272, 13.138], [5.214, 0.802, 5.645], [8.678, 9.192, 12.068], [9.839, 9.783, 3.567], [3.569, 4.999, 1.083], [2.739, 11.323, 5.672], [1.565, 2.42, 5.373], [10.099, 1.473, 2.757], [0.403, 13.881, 6.59], [4.539, 13.632, 9.148], [14.233, 9.441, 5.095], [7.03, 6.304, 3.795], [10.777, 4.612, 8.974], [2.541, 14.336, 3.163], [2.853, 7.445, 7.119], [3.97, 5.301, 12.028], [13.371, 8.5, 3.09], [11.719, 13.422, 14.171], [6.876, 5.082, 9.715], [9.462, 8.45, 9.022], [1.145, 5.788, 3.823]]}}, "run_times": ["melt and quench on a learned NEP in LAMMPS, and an anneal on PET-MAD-S 1.6, 6 runs (97 to 103 atoms): 683 to 880 s each on 4 vCPUs (Intel Xeon).", "r²SCAN+rVV10 relaxation in VASP, 6 runs (97 to 103 atoms): 766 to 1,634 s each on 16 vCPUs (AMD EPYC, Intel Xeon).", "a step, with no result, 4 runs: 73 to 148 s each on 16 vCPUs (AMD EPYC, Intel Xeon).", "r²SCAN+rVV10 elastic constants in VASP, 6 runs (97 to 103 atoms): 777 to 1,485 s each on 16 vCPUs (AMD EPYC, Intel Xeon).", "HSE06 levels in VASP, 4 runs (97 to 103 atoms): 166 to 313 s each on 16 vCPUs (AMD EPYC, Intel Xeon).", "r²SCAN optical spectrum in VASP, 4 runs (97 to 103 atoms): 617 to 1,154 s each on 16 vCPUs (AMD EPYC, Intel Xeon)."]}